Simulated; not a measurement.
{"formula": "BaAs2O6", "space_group": "C2/c", "property": "elastic stiffness", "method": {"name": "r²SCAN, from the stresses under strains of about 1% with the atoms relaxed, at 0 K", "program": "dft", "known_error": "In our tests of r²SCAN on semiconductors and insulators without moments, the bulk modulus was typically 6% from the measured one (167 crystals), and the shear modulus 4%, mostly too high (57)."}, "notes": ["The constants are the independent ones, in Voigt's notation, with x along a and y in the plane of a and b.", "The first three moduli are a polycrystal's, as Hill's means of Reuss's and Voigt's bounds, and they give the sound speeds and the Debye temperature. The hydrostatic bulk modulus is a single crystal's, in the limit of zero pressure. The minimum conductivity is Cahill's estimate of what vibrations alone would carry in the same solid fully disordered, at high temperature, and isn't the crystal's.", "An elastically stable crystal can still have unstable vibrations.", "The remaining notes are on the crystal's structure and ground state.", "A real form can lie above another if it is made at high pressure or temperature. DFT can also misrank two forms, as r²SCAN puts rutile above anatase, and hcp Co above bcc.", "The gap in r²SCAN is typically 20 to 30% too narrow, by our tests."], "structure": {"cell": {"a": 7.358, "b": 17.848, "c": 4.991, "beta": 128.47}, "sites": [["Ba", "4e", 0, 0.1442, 0.25], ["As", "4e", 0, 0.5344, 0.25], ["As", "4e", 0, 0.6878, 0.25], ["O", "8f", 0.1443, 0.2678, 0.6459], ["O", "8f", 0.1776, 0.4695, 0.6059], ["O", "8f", 0.1834, 0.3844, 0.0374]], "relaxed_in": "r²SCAN", "starting_structure": "a calculated one from the Materials Project"}, "values": {"bulk_modulus_GPa": 69.1, "shear_modulus_GPa": 36.4, "young_modulus_GPa": 93.0, "poisson_ratio": 0.28, "elastically_stable": true, "elastic_constants_GPa": {"C11": 115, "C12": 46.5, "C13": 45.3, "C22": 148, "C23": 37.8, "C33": 129, "C44": 25.7, "C55": 41.0, "C66": 37.4, "C15": -10.4, "C25": -10.2, "C35": -24.8, "C46": -6.2}, "density_g_per_cm3": 4.96, "hydrostatic_bulk_modulus_GPa": 65.9, "bulk_modulus_bounds_GPa": [65.9, 72.3], "shear_modulus_bounds_GPa": [34.6, 38.3], "universal_anisotropy_index": 0.62, "bulk_over_shear_modulus": 1.9, "young_moduli_along_x_y_z_GPa": [90.7, 126, 97.9], "linear_compressibilities_along_x_y_z_per_TPa": [5.32, 3.99, 5.86], "longitudinal_sound_speed_km_per_s": 4.87, "transverse_sound_speed_km_per_s": 2.71, "mean_sound_speed_km_per_s": 3.02, "debye_temperature_K": 371, "minimum_lattice_thermal_conductivity_W_per_m_K": 0.97}, "ground_state": {"method": "r²SCAN", "program": "dft", "energy_above_hull_meV_per_atom": 10, "magnetic_order": "none"}, "notes_on_the_results": {"notes": ["The remaining notes are on the crystal's structure and ground state.", "The crystal lies 10 meV per atom above another structure of this formula, one built by analogy with a form of SrAs₂O₆, in space group P6_3/mcm."]}, "run_times": {"this_property": ["r²SCAN relaxation in a fixed cell for the elastic constants, 9 runs (18 atoms, 72 k-points): from 10 s (3 steps) to 37 s (7 steps) on 16 vCPUs (Intel Xeon), summing to 3.9 min."]}}